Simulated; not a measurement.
{"formula": "KHoS2", "space_group": "R-3m", "property": "large polarons", "method": {"name": "r²SCAN+rVV10, by Fröhlich's model and Feynman's solution of it, from the band masses, the Born charges and the vibrations at Γ, with the response to a field in r²SCAN", "program": "our DFT code", "known_error": "In our tests on six simple semiconductors and halides, the electrons' coupling lay within 20% of the value that follows from measurements in five (listed by Devreese, arXiv:cond-mat/0004497) and was half of it in CuCl (whose measured phonon we took from memory), and holes, edges of d or f bands and compounds of Pb, Bi or Po weren't tested; none of those tests used our PAW files with 4f in the core."}, "notes": ["With 4f held in the core, the band edges are those of the other electrons, and the real crystal may have a 4f level between them.", "Masses are in electron masses, at the polar phonons' energy from each band edge, and α is the Fröhlich coupling. The model leaves out short-range forces, which can trap a carrier whatever its α.", "Here k is in the reciprocal vectors of the cell that is given.", "The remaining notes are on the crystal's structure and ground state.", "Ho is calculated as trivalent, with its 4f electrons held in the core, so their moment and levels are left out. Its PAW file is pslibrary's, regenerated with an added f projector that was set by agreement with VASP.", "The gap in r²SCAN+rVV10 is usually too narrow, but the 4f levels that are left out, above all Pr's and Tb's, can really lie inside a wide gap, and make the real one narrower still."], "caution": "The crystal's structure or ground state is in some doubt; see the notes after the results.", "structure": {"cell": {"a": 3.996, "c": 21.785}, "sites": [["K", "3a", 0, 0, 0], ["Ho", "3b", 0, 0, 0.5], ["S", "6c", 0, 0, 0.2344]], "relaxed_in": "r²SCAN+rVV10", "starting_structure": "a measured one from the Crystallography Open Database"}, "values": {"electron_frohlich_coupling": 1.91, "electron_polaron_binding_meV": 71, "electron_polaron_mass_m_e": 0.8, "hole_frohlich_coupling": 2.22, "hole_polaron_binding_meV": 83, "hole_polaron_mass_m_e": 1.3, "mean_longitudinal_polar_phonon_meV": 36}, "ground_state": {"method": "r²SCAN+rVV10", "program": "our DFT code", "energy_above_hull_meV_per_atom": 0, "magnetic_order_without_4f_moments": "none"}, "notes_on_the_results": {"notes": ["ε∞ is 4.51 and ε₀ is 10.9, and 1/ε∞ − 1/ε₀, as a mean over directions, is 0.128. The longitudinal polar modes that screen most lie at about 38 meV.", "Electrons, at the zone-boundary point k = (0, 0.5, 1): the conductivity mass is 0.53, and α uses ⟨√m⟩² = 0.59. Summed over the polar modes, α is 1.91, and with a mean phonon of 36 meV the length √(ħ/2mω) is 13.3 Å. The polaron is bound by 71.2 meV, and its mass is 0.80. With the band's anisotropy, the coupling is taken to add to the polaron's mass as α = 2.19 would in a round band. By direction and band, the masses run from about 0.32 to 1.7 or more, so one mass stands for them only roughly.", "Holes, at Γ: the conductivity mass is 0.76, and α uses ⟨√m⟩² = 0.80, over 2 bands. Summed over the polar modes, α is 2.22, and with a mean phonon of 36 meV the length √(ħ/2mω) is 11.5 Å. The polaron is bound by 82.8 meV, and its mass is 1.3. With the band's anisotropy, the coupling is taken to add to the polaron's mass as α = 2.58 would in a round band. The bands' mixing, which is left out, would make the polaron heavier. By direction and band, the masses run from about 0.26 to 2.6 or more, so one mass stands for them only roughly.", "The remaining notes are on the crystal's structure and ground state.", "Learned potentials relaxed some other structures of this formula and put them higher, and DFT didn't calculate them, so one may still be lower."]}, "run_times": {"this_property": ["Our DFT code, r²SCAN+rVV10 finite-difference Γ-point phonons with their ground state (4 atoms, 108 k-points): 3.1 min on 4 vCPUs (AMD EPYC).", "Our DFT code, r²SCAN DFPT permittivity and Born charges with their ground state (4 atoms, 108 k-points, 256-point k-mesh for the field's response in a reduced basis, 400-point k-mesh for the sum of the electric susceptibility): 77 s on 4 vCPUs (AMD EPYC).", "Our DFT code, r²SCAN+rVV10 single point with band energies, 2 runs (4 atoms, 108 k-points): 6 s (bands at 98 k-points) and 6 s (bands at 56 k-points) on 4 vCPUs (AMD EPYC).", "Together these used 19 vCPU-minutes."]}}